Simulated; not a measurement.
{"formula": "SbP4O12", "space_group": "P-1", "property": "orbital make-up of the electronic states", "method": {"name": "r²SCAN, with Löwdin's projections of the states", "program": "our DFT code", "known_error": "In our tests on 61 crystals, our DFT code and VASP agreed within 0.05 eV on a centre and 1 point on a share nine times in ten, but another choice of orbitals often changes a share by 10 to 60% of itself, and typically moves a centre by 0.1 eV, or by 0.3 for an early metal's d and 0.7 for a metal's p."}, "notes": ["Our DFT code projects the states on free atoms' orbitals, made orthogonal by Löwdin's method, and our own script averages over energy, so counts and shares are approximate.", "A shell's centre is the mean energy of the middle 80% of its filled states, over all its element's atoms, and its marks are the means around their 10% and 90% points. Its count includes its share of the bonds, so a formally empty shell has one too.", "Energies are from the valence-band top, and states are counted down to −12 eV, or −17 for Sb 5s. A shell may have gaps between its marks, so its centre is a mean and needn't be a level. Weight in a distant band can pull a mark far out, and the centre too.", "The shares of the highest filled and the lowest empty state are means over any states that are degenerate with them. Those within 0.3 eV can differ, since a flatter band nearby can outweigh that state.", "The rest of the states lies in shells that aren't named, such as most elements' outer s, or in no orbital, as between the atoms.", "These states are calculated without spin–orbit coupling, which would split Sb 5p.", "The remaining notes are on the crystal's structure and ground state.", "The gap in r²SCAN is typically 20 to 30% too narrow, by our tests."], "caution": "Some of these results are doubtful; see the notes after them.", "values": {"filled_shells": {"Sb 5s": {"electrons_per_atom": 1.3, "centre_eV": -6.98, "lower_mark_eV": -12.5, "upper_mark_eV": 0.0}, "Sb 5p": {"electrons_per_atom": 1.1, "centre_eV": -6.89, "lower_mark_eV": -9.6, "upper_mark_eV": -3.2}, "P 3p": {"electrons_per_atom": 1.1, "centre_eV": -6.57, "lower_mark_eV": -10.6, "upper_mark_eV": -2.0}, "O 2p": {"electrons_per_atom": 4.9, "centre_eV": -3.97, "lower_mark_eV": -8.5, "upper_mark_eV": -1.2}}, "shares_within_0.3_eV_of_the_valence_band_top_percent": {"O 2p": 58, "Sb 5s": 30, "P 3p": 2, "the rest": 9}, "shares_within_0.3_eV_of_the_conduction_band_bottom_percent": {"Sb 5s": 43, "O 2p": 30, "P 3p": 5, "Sb 5p": 1, "the rest": 21}, "shares_of_the_highest_filled_state_percent": {"O 2p": 59, "Sb 5s": 31, "P 3p": 2, "the rest": 8}, "shares_of_the_lowest_empty_state_percent": {"Sb 5s": 41, "O 2p": 26, "P 3p": 5, "Sb 5p": 4, "the rest": 23}}, "structure": {"cell": {"a": 7.101, "b": 7.734, "c": 9.941, "alpha": 94.49, "beta": 108.07, "gamma": 112.7}, "sites": [["Sb", "1a", 0, 0, 0], ["Sb", "1g", 0, 0.5, 0.5], ["P", "2i", -0.0284, 0.3405, 0.8041], ["P", "2i", 0.28, 0.7133, 0.0077], ["P", "2i", 0.2883, 0.2581, 0.5401], ["P", "2i", 0.4825, 0.3264, 0.3158], ["O", "2i", -0.027, 0.1494, 0.8088], ["O", "2i", 0.0914, 0.6283, 0.3522], ["O", "2i", 0.1222, 0.7916, 0.9309], ["O", "2i", 0.1087, 0.3162, 0.4515], ["O", "2i", 0.2013, 0.6327, 0.1401], ["O", "2i", 0.2368, 0.1054, 0.6159], ["O", "2i", 0.2027, 0.5055, 0.9012], ["O", "2i", 0.2889, 0.6696, 0.6503], ["O", "2i", 0.3296, 0.2346, 0.1657], ["O", "2i", 0.3939, 0.2193, 0.4276], ["O", "2i", 0.4862, 0.4607, 0.6431], ["O", "2i", 0.5173, 0.8151, 0.061]], "relaxed_in": "r²SCAN", "starting_structure": "a calculated one from the Materials Project"}, "ground_state": {"method": "r²SCAN", "program": "our DFT code", "energy_above_hull_meV_per_atom": 48, "magnetic_order": "none"}, "notes_on_the_results": {"notes": ["What a shell has below the lowest energy that is counted, as in the 2s bands of N, O and F, is left out, so its count can be short. That limit may run through a band here, so the marks and centres of P 3p may depend on it.", "The remaining notes are on the crystal's structure and ground state.", "The crystal's relaxation moved far from the starting structure.", "Another structure of this formula, one from the Materials Project in space group C2/c, lies 6 meV per atom below the crystal."]}, "run_times": {"this_property": ["Our DFT code, r²SCAN single point with density of states (34 atoms, 48 k-points, 432-point k-mesh for the density of states): 96 s on 16 vCPUs (AMD EPYC)."]}}